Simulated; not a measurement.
{"formula": "Ag2CrF5", "space_group": "Immm", "property": "band gap", "method": {"name": "HSE06, without phonons or spin–orbit coupling", "program": "dft", "known_error": "In our tests on 44 magnetic insulators of 3d metals, HSE06 missed the measured gap, mostly an edge of absorption, by 0.7 eV on average, and was usually too wide."}, "notes": ["Whether the gap is direct is judged in the zone of the magnetic cell, which is twice as large as the crystal's primitive cell and folds its bands.", "Excitations within a partly filled d shell can absorb light far below this gap.", "The remaining notes are on the crystal's structure and ground state.", "r²SCAN+U can choose the wrong magnetic order, or give one to a crystal that really has none."], "structure": {"cell": {"a": 3.854, "b": 5.616, "c": 10.031}, "sites": [["Ag", "4i", 0, 0, 0.3532], ["Cr", "2a", 0, 0, 0], ["F", "2b", 0, 0.5, 0.5], ["F", "8l", 0, 0.2393, 0.1342]], "relaxed_in": "r²SCAN+U (U = 1 eV on Cr)", "starting_structure": "a calculated one from the Alexandria database"}, "values": {"band_gap_eV": 3.42, "gap_type": "direct", "least_direct_gap_eV": 3.42, "sizes_of_the_largest_moments_within_atomic_spheres_μB": {"Cr": 2.42}}, "ground_state": {"method": "r²SCAN+U", "program": "dft", "energy_above_hull_meV_per_atom": 0, "band_gap_eV": 1.9, "magnetic_order": "antiferromagnetic"}, "notes_on_the_results": {"notes": ["The remaining notes are on the crystal's structure and ground state.", "The crystal's relaxation began in space group C2/c with 16 atoms in the primitive cell, and ended within 0.03 Å of the higher symmetry of space group Immm."]}, "run_times": {"this_property": ["HSE06 single point with band energies (16 atoms, 30 k-points, bands at 5 k-points, spin-polarised): 42 s on 16 vCPUs (AMD EPYC)."]}}